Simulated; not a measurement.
{"formula": "La3FeBi", "space_group": "Pm-3m", "property": "relaxed structure and formation energy", "method": {"name": "r²SCAN+rVV10", "program": "our DFT code"}, "notes": ["A learned potential took the relaxation's first steps, and DFT finished it. No distortion of lower symmetry was looked for, except any that an order of spins or orbitals brings, so the crystal may be unstable against one.", "The values with spin–orbit coupling rest on a further run, with no atom moved. All the others leave it out. In our tests on six compounds, our DFT code and VASP differed by 0.01 eV per atom on average in the coupling's effect on the formation energy.", "The hull is built from a list of measured and predicted phases of these elements, in the same method. Most of those were relaxed by a learned potential and then loosely by DFT, which in a few left the potential's cell as it was.", "In our tests the cohesive energies of 22 transition metals missed by 0.4 eV per atom on average, and a compound carries its elements' errors in proportion.", "Without spin–orbit coupling, which lowers free atoms of Tl, Pb, Bi and Po, the cohesive energy is too high.", "The states at the Fermi level are averaged over about 0.1 eV.", "The formation energy is relative to double hcp La, ferromagnetic bcc Fe and rhombohedral Bi.", "r²SCAN puts the magnetic metals Cr, Fe and Co too low in energy beside many of their compounds, so one that has been made can seem unstable, most of all where that element is among its competing phases. In our tests, the formation energies of CoSb, Co₂P, Zr₂Co, HfCo₂, FeGe, FeSi and Cr₃Si lay about 0.1 to 0.2 eV per atom above measured ones, but those of Pt's alloys with Cr or Fe (CrPt₃, FePt, FePt₃ and Fe₃Pt) lay about as far below."], "values": {"formation_energy_eV_per_atom": -0.42, "energy_above_hull_meV_per_atom": 138, "cohesive_energy_eV_per_atom": 4.45, "band_gap_eV": 0.0, "states_at_fermi_level_per_eV_per_atom": 0.72, "unenhanced_sommerfeld_coefficient_mJ_per_K2_per_mol_of_atoms": 1.7, "density_g_per_cm3": 7.91, "volume_Å3_per_atom": 28.62, "magnetic_order": "none", "formation_energy_with_spin_orbit_eV_per_atom": -0.403, "band_gap_with_spin_orbit_eV": 0.0, "states_at_fermi_level_with_spin_orbit_per_eV_per_atom": 0.73, "dimensions_of_bonding": 3, "is_polar": false, "nearest_neighbours_Å": {"La–Fe": 2.62, "La–Bi": 3.7}, "neighbours": {"La": "2 Fe at 2.62 Å (180° apart), 8 La at 3.70 Å and 4 Bi at 3.70 Å", "Fe": "6 La at 2.62 Å [octahedron]", "Bi": "12 La at 3.70 Å [cuboctahedron]"}, "lowest_mixture_of_other_formulas": [{"formula": "La2Bi", "space_group": "I4/mmm", "share_of_atoms": 0.6, "formation_energy_eV_per_atom": -0.93, "structure_is_from": "the Materials Project"}, {"formula": "Fe", "share_of_atoms": 0.2}, {"formula": "La", "share_of_atoms": 0.2}], "energy_above_that_mixture_meV_per_atom": 138}, "structure": {"cell": {"a": 5.23}, "sites": [["La", "3c", 0, 0.5, 0.5], ["Fe", "1b", 0.5, 0.5, 0.5], ["Bi", "1a", 0, 0, 0]], "relaxed_in": "r²SCAN+rVV10", "before_relaxation": {"source": "a calculated one from the Alexandria database", "space_group": "Pm-3m", "cell": {"a": 5.291}, "sites": [["La", "3c", 0, 0.5, 0.5], ["Fe", "1b", 0.5, 0.5, 0.5], ["Bi", "1a", 0, 0, 0]]}}, "notes_on_the_results": {"notes": ["Another structure of this formula, one from OQMD in space group R3m, lies 4 meV per atom below the crystal, which counts as a tie, and has nearly the same volume.", "No lower state came from starting with parallel or opposed spins."], "on_the_method": {"known_error": "On compounds with a large volume per atom in our tests, it missed measured formation enthalpies by 0.06 eV per atom and volumes by 1.7% on average. Its competing phases and elements may have used any of our builds. Put on one zero, their energies agreed within 0.13 meV per atom in nine of ten, but about one magnetic run in fifty ended in another state."}}, "run_times": {"relaxation_and_ground_state": ["The learned potential PET-OMat, first guess at the structure, which DFT may not use (5 atoms): 7 s on 4 vCPUs (Intel Xeon).", "Our DFT code, r²SCAN+rVV10 single point, 9 runs: from 11 s (5 atoms, 54 k-points, spin-polarised) to 21 s (5 atoms, 7×7×7 k-mesh, spin-polarised, light settings) on 4 vCPUs (Intel Xeon), summing to 2.3 min.", "Our DFT code, r²SCAN+rVV10 single point (10 atoms, 216 k-points, spin-polarised, light settings): 12 s on 16 vCPUs (AMD EPYC).", "Our DFT code, r²SCAN+rVV10 relaxation (5 atoms, 256 k-points, 5 steps): 20 s on 4 vCPUs (Intel Xeon).", "Our DFT code, r²SCAN+rVV10 relaxation, 2 runs (10 atoms, 5×5×5 k-mesh, spin-polarised, 6 steps): 13 to 14 s each on 16 vCPUs.", "Our DFT code, r²SCAN+rVV10 single point with band energies (5 atoms, 500 k-points, bands at 78 k-points): 11 s on 4 vCPUs (Intel Xeon).", "Our DFT code, r²SCAN+rVV10 single point with density of states (5 atoms, 128 k-points, 1,024-point k-mesh for the density of states): 9 s on 4 vCPUs (Intel Xeon).", "Our DFT code, r²SCAN+rVV10+SOC single point with density of states (5 atoms, 128 k-points, 1,024-point k-mesh for the density of states): 16 s on 16 vCPUs (Intel Xeon).", "Together these used 27 vCPU-minutes."]}}